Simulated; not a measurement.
{"material": "amorphous Ge₁₈Te₅₈Se₂₄", "family": "selector and phase-change alloys", "design": {"base": "Te", "second": "Ge", "second_percent": 18, "third": "Se", "third_percent": 24, "fourth": null, "fourth_percent": 0}, "nominal_atomic_percent": {"Ge": 18.0, "Se": 24.0, "Te": 58.0}, "method": "One cell of this glass, which learned potentials quenched from the melt and DFT then relaxed. One cell's values scatter about the glass's. The melts were cooled under a load, which was chosen to bring six trial glasses near their measured densities. So fast a quench leaves more disorder than a real glass has, and the composition may really crystallise or unmix. The cells were relaxed in r²SCAN+rVV10 at one k-point, without spin, first by VASP and then more tightly by our DFT code, which moved this cell's atoms by up to 1.50 Å. The density, the neighbours, the spectrum and HSE06's levels are our DFT code's, of the cells as it left them. The moduli, the formation energy and any dielectric constant are VASP's, of the cells as VASP had left them. A cell counts as relaxed if no force is over 0.15 eV/Å. A learned potential proposes how the ions follow a strain or a field, and directions in which it slides are pinned. That can leave one cell's modulus a fifth too high. The moduli are Voigt's averages, an upper bound. Neighbours are counted within 0.4 Å of the sum of their covalent radii but not across four-membered rings, and their means are over the atoms. The mean bond length averages each kind of bond's median. The formation energy is from the elements' crystals and molecules, whose runs had their own cutoff and k-meshes, with no correction. The electrons' responses are plain r²SCAN's. The spectrum is our DFT code's, of independent electrons on a 2×2×2 mesh, with the empty bands raised by HSE06's shift. Tauc's line is fitted where α is 100,000 to 400,000 per cm. The index is at 1550 nm, from that spectrum alone. The index leaves out the defects' absorption, below the Tauc gap or under 0.25 eV in r²SCAN. From that cut up to the foot of the range of Tauc's fit, or to 0.2 eV above the cut if that is higher, ε₂ is capped by a curve of Tauc's form, (1 − cut/E)², which is scaled to meet the spectrum there, so that ε₂ falls to zero with no step. That shape is a choice. The cut, and the share of ε₂ that the cap keeps, are the whole glass's. A nearly gapless cell's index can be a fifth from the others'. In plain r²SCAN this cell's gap is 0.68 eV at Γ, but 0.53 eV on the spectrum's mesh, so a gap at Γ overstates its band gap.", "check_against_measurements": {"summary": "Against measurements on chalcogenide films and glasses, this method's mean error, and its root-mean-square error in a change, were: density 3% low and 4% (32 cases, and 1 with no value); Young's modulus 14% low and 20% (32 cases); index 7% high and 11% (18 cases); dielectric constant κ 4% high and 24% (8 cases, and 2 with no value); Tauc gap 22% low and 29% (27 cases). Over amorphous materials of all sorts, they were 1% high and 2% for 50 bond lengths, and 1% high and 13% for 53 coordination numbers. Between like materials the Tauc gap did no better than predicting no change. There were too few cases to judge dielectric constant κ. No formation energy or thermal conductivity was compared. The check didn't have the cap on the spectrum, or our DFT code's relaxation, spectra and levels, so the errors with those are untested.", "properties": {"density": {"bar": "met", "least_change_taken_as_resolved": "10%"}, "Young's modulus": {"bar": "missed, with an error in a change of 20%, against a bar of 13% and 44% for predicting no change", "least_change_taken_as_resolved": "22%"}, "refractive index": {"bar": "missed, with an error in a change of 11%, against a bar of 3.5% and 22% for predicting no change", "least_change_taken_as_resolved": "13%"}, "mean bond length": {"bar": "missed, with an error in a change of 2.7% among films, against a bar of 2% and 22% for predicting no change", "least_change_taken_as_resolved": "4%"}, "mean coordination number": {"bar": "missed, with an error in a change of 13% (15% among films), against a bar of 10% and 69% for predicting no change", "least_change_taken_as_resolved": "17%"}}, "failed": {"Tauc gap, between like materials": "an error in a change of 29%, against a bar of 9% and 24% for predicting no change"}}, "atoms_in_the_cell": {"Ge": 18, "Se": 24, "Te": 58}, "density_g_per_cm3": 5.083, "youngs_modulus_gpa": null, "mean_coordination": 2.4, "mean_bond_length_angstrom": 2.6, "formation_energy_ev_per_atom": 0.001, "static_dielectric_constant": 18.831, "refractive_index": 3.633, "tauc_gap_ev": 0.748, "bulk_modulus_gpa": null, "shear_modulus_gpa": null, "electronic_dielectric_constant": 12.583, "hse06_gap_between_levels_at_gamma_ev": 1.023, "failures": [], "structure_from_the_learned_potential": {"cubic_cell_side_angstrom": 15.025, "positions_angstrom": {"Ge": [[0.536, 2.34, 6.864], [8.185, 2.618, 13.636], [2.06, 5.797, 3.076], [12.813, 2.161, 1.388], [5.054, 5.249, 9.639], [4.543, 11.641, 9.242], [4.114, 6.512, 12.356], [14.314, 14.889, 9.398], [3.256, 3.377, 5.437], [5.887, 12.752, 12.41], [14.647, 8.318, 10.931], [7.224, 0.501, 1.472], [9.411, 2.078, 3.79], [2.33, 12.697, 10.966], [5.066, 0.955, 13.636], [5.948, 8.532, 14.626], [13.294, 7.533, 8.456], [10.26, 7.979, 6.595]], "Se": [[12.394, 8.807, 10.261], [4.767, 10.685, 7.101], [7.294, 2.493, 2.747], [1.943, 1.387, 5.177], [13.813, 13.741, 7.383], [5.065, 14.887, 0.764], [6.257, 5.714, 11.65], [0.541, 8.25, 8.686], [3.584, 13.822, 9.297], [4.153, 8.767, 13.07], [13.22, 2.145, 6.39], [1.059, 13.19, 4.741], [7.895, 13.708, 2.858], [8.804, 0.565, 14.714], [5.906, 3.123, 14.07], [1.022, 1.443, 9.03], [3.803, 4.176, 3.255], [12.651, 8.005, 6.243], [6.57, 11.505, 10.484], [2.738, 10.447, 10.216], [6.365, 0.003, 11.878], [3.028, 6.398, 10.234], [0.032, 13.337, 11.108], [9.64, 7.909, 8.907]], "Te": [[8.88, 2.672, 11.133], [11.994, 1.324, 14.056], [8.127, 8.073, 13.296], [14.093, 10.756, 2.209], [9.486, 5.764, 5.461], [11.11, 11.292, 2.333], [13.819, 8.02, 2.503], [8.136, 6.16, 1.822], [10.755, 11.81, 9.223], [1.933, 10.839, 1.567], [13.087, 4.992, 9.023], [12.666, 4.658, 6.207], [4.577, 2.726, 9.145], [7.318, 7.086, 4.325], [3.418, 12.57, 13.375], [7.561, 12.088, 14.355], [9.957, 14.456, 9.194], [10.137, 14.477, 6.329], [3.354, 13.003, 3.567], [12.749, 9.43, 13.695], [0.374, 12.817, 14.699], [5.295, 6.645, 1.273], [14.506, 5.808, 11.737], [5.602, 2.925, 6.521], [10.542, 4.888, 11.951], [6.261, 6.007, 7.48], [11.536, 13.36, 0.507], [12.181, 0.982, 10.459], [14.153, 2.241, 12.591], [9.215, 2.284, 6.342], [9.321, 10.029, 5.288], [7.188, 8.468, 8.387], [3.369, 9.697, 3.842], [2.342, 7.209, 0.913], [4.768, 14.382, 5.608], [9.74, 4.483, 14.579], [13.85, 0.361, 2.989], [5.855, 10.741, 1.0], [6.498, 12.329, 6.148], [9.762, 9.462, 0.152], [12.212, 12.387, 13.038], [1.558, 4.765, 6.877], [0.747, 0.145, 0.995], [14.969, 11.52, 8.087], [0.442, 9.672, 12.959], [2.047, 7.553, 4.987], [0.039, 10.941, 5.366], [9.787, 11.599, 11.925], [2.547, 0.912, 12.953], [10.247, 14.619, 3.266], [14.717, 3.793, 0.652], [2.529, 3.312, 11.601], [14.743, 4.677, 3.302], [11.352, 11.725, 6.129], [10.922, 7.483, 1.822], [2.739, 4.934, 13.953], [12.781, 6.477, 13.805], [11.215, 3.708, 2.824]]}}, "structure_relaxed_by_dft": {"cubic_cell_side_angstrom": 15.131, "positions_angstrom": {"Ge": [[0.451, 2.335, 6.996], [8.317, 2.798, 13.969], [2.103, 5.983, 3.176], [12.779, 2.209, 1.63], [5.048, 5.616, 9.581], [4.26, 11.975, 9.065], [4.402, 6.85, 12.364], [14.249, 14.9, 9.188], [3.121, 3.491, 5.445], [5.59, 13.141, 12.218], [14.648, 8.453, 10.888], [7.11, 0.334, 1.369], [9.185, 1.758, 3.906], [2.003, 12.961, 10.792], [5.076, 1.222, 13.621], [6.096, 8.918, 14.964], [13.226, 7.44, 8.481], [9.944, 7.604, 6.645]], "Se": [[12.303, 8.698, 10.304], [4.613, 10.84, 7.041], [7.076, 2.176, 2.866], [2.053, 1.349, 5.531], [13.835, 13.786, 7.133], [4.921, 15.093, 0.541], [6.41, 5.891, 11.526], [0.298, 8.399, 8.548], [3.141, 14.087, 9.04], [4.637, 9.079, 13.078], [13.286, 1.97, 6.441], [1.435, 13.201, 4.814], [7.778, 13.484, 2.55], [8.821, 0.652, 14.885], [6.012, 3.34, 14.182], [0.729, 1.525, 9.233], [3.653, 4.163, 3.173], [12.335, 7.75, 6.335], [6.336, 12.119, 10.207], [2.578, 10.712, 10.19], [6.269, 0.292, 11.799], [3.151, 6.892, 10.342], [14.828, 13.496, 11.034], [9.379, 7.896, 8.97]], "Te": [[9.153, 2.558, 11.494], [12.229, 1.098, 14.389], [8.651, 8.654, 14.426], [0.34, 11.22, 1.094], [9.411, 5.171, 5.745], [13.037, 11.182, 2.842], [13.986, 8.591, 3.33], [8.271, 6.506, 1.828], [11.216, 11.596, 9.302], [3.057, 10.009, 2.703], [13.525, 4.908, 9.035], [12.589, 4.45, 6.327], [4.553, 3.079, 9.148], [7.123, 5.434, 4.216], [3.132, 13.038, 13.176], [7.267, 12.288, 13.989], [10.034, 14.145, 9.084], [10.02, 14.023, 6.109], [3.802, 13.417, 3.922], [12.887, 9.562, 13.72], [15.076, 13.474, 14.75], [5.525, 6.74, 1.176], [14.703, 6.041, 11.8], [5.487, 3.27, 6.535], [11.142, 4.427, 12.059], [6.021, 6.638, 7.401], [10.526, 12.744, 0.218], [11.99, 0.712, 10.141], [13.474, 2.799, 12.698], [9.001, 1.558, 6.484], [9.166, 9.3, 4.803], [7.055, 8.882, 8.59], [4.771, 8.643, 4.382], [2.405, 7.639, 1.08], [5.421, 14.448, 5.897], [9.828, 4.876, 14.596], [14.055, 0.496, 3.131], [5.503, 11.294, 0.775], [6.778, 12.096, 6.367], [10.565, 10.069, 1.071], [11.727, 12.708, 12.909], [1.38, 4.794, 6.969], [0.886, 0.345, 1.247], [14.559, 11.374, 7.801], [0.336, 9.96, 12.838], [2.54, 7.388, 5.373], [1.044, 10.778, 5.525], [9.725, 11.273, 11.583], [2.551, 1.272, 12.949], [10.054, 14.483, 3.184], [14.416, 4.154, 0.94], [2.414, 3.745, 11.759], [14.842, 4.991, 3.586], [11.159, 11.148, 5.275], [11.959, 7.252, 2.032], [3.067, 5.287, 14.018], [13.135, 6.865, 14.529], [10.972, 3.491, 3.056]]}}, "structure_as_vasp_had_left_it": {"cubic_cell_side_angstrom": 15.204, "positions_angstrom": {"Ge": [[0.476, 2.348, 7.06], [8.441, 2.693, 13.789], [1.767, 6.023, 3.162], [12.888, 2.167, 1.584], [5.117, 5.492, 9.568], [4.518, 11.853, 9.381], [4.321, 6.629, 12.373], [14.461, 15.131, 9.565], [3.011, 3.574, 5.418], [5.869, 12.996, 12.595], [14.869, 8.455, 10.965], [7.284, 0.497, 1.362], [9.36, 1.861, 3.937], [2.292, 12.956, 11.084], [5.201, 1.098, 13.7], [5.98, 8.613, 14.847], [13.428, 7.505, 8.596], [10.298, 7.853, 6.601]], "Se": [[12.547, 8.756, 10.439], [4.859, 10.916, 7.259], [7.373, 2.437, 2.722], [1.99, 1.419, 5.459], [13.865, 13.998, 7.561], [5.083, 0.018, 0.644], [6.417, 5.861, 11.54], [0.479, 8.331, 8.696], [3.564, 14.046, 9.406], [4.362, 8.861, 13.117], [13.35, 1.977, 6.612], [1.477, 13.357, 4.566], [7.858, 13.828, 2.721], [8.895, 0.578, 14.801], [6.138, 3.272, 14.082], [1.016, 1.494, 9.24], [3.411, 4.293, 3.16], [12.707, 7.888, 6.377], [6.497, 11.701, 10.702], [2.666, 10.692, 10.352], [6.446, 0.032, 11.976], [3.085, 6.557, 10.346], [0.018, 13.666, 11.332], [9.708, 7.81, 8.941]], "Te": [[9.326, 2.808, 11.351], [12.172, 1.339, 14.339], [8.316, 7.96, 13.858], [14.63, 11.101, 1.728], [9.529, 5.554, 5.591], [11.818, 11.375, 2.082], [13.027, 8.773, 3.253], [8.104, 6.514, 1.683], [10.749, 11.744, 9.29], [2.472, 9.939, 2.023], [13.403, 4.944, 9.227], [12.649, 4.442, 6.497], [4.781, 2.967, 8.936], [7.242, 6.489, 4.35], [3.387, 12.834, 13.507], [7.578, 12.177, 14.432], [9.997, 14.407, 9.171], [10.122, 14.218, 6.304], [3.94, 13.515, 3.896], [12.978, 9.615, 13.658], [0.078, 13.058, 15.065], [5.346, 6.603, 1.193], [15.004, 6.005, 11.881], [5.456, 3.476, 6.311], [11.122, 4.918, 12.267], [6.026, 6.748, 7.466], [11.224, 13.467, 0.273], [12.204, 0.897, 10.536], [13.779, 2.604, 12.557], [8.951, 1.794, 6.456], [9.407, 9.895, 5.248], [7.373, 8.804, 8.69], [4.026, 9.138, 4.126], [2.057, 7.385, 0.873], [5.308, 14.633, 5.988], [10.189, 4.435, 14.803], [14.056, 0.364, 3.061], [5.794, 10.909, 0.883], [6.853, 12.421, 6.558], [10.087, 9.722, 0.19], [12.243, 12.593, 13.041], [1.326, 4.835, 6.996], [0.799, 0.218, 1.159], [15.145, 11.809, 8.093], [0.434, 9.985, 12.905], [2.043, 7.596, 5.248], [0.505, 11.196, 5.497], [9.862, 11.632, 11.953], [2.658, 1.028, 13.066], [10.223, 14.649, 3.188], [14.673, 3.94, 0.891], [2.518, 3.45, 11.767], [14.622, 4.946, 3.492], [11.471, 11.572, 6.101], [11.457, 7.487, 1.441], [3.169, 4.947, 14.05], [13.279, 6.721, 14.085], [11.179, 3.574, 3.034]]}}, "notes_on_the_results": {"why_null": "Values of youngs_modulus_gpa, bulk_modulus_gpa and shear_modulus_gpa that aren't known to be sound are left out."}, "run_times": ["melt and quench on a learned NEP in LAMMPS, and an anneal on PET-MAD-S 1.6, 6 runs (100 atoms): 1,088 to 1,328 s each on 4 vCPUs (AMD EPYC).", "r²SCAN+rVV10 relaxation in our DFT code, 6 runs (100 atoms): 102 to 455 s each on 8 vCPUs (AMD EPYC).", "r²SCAN optical spectrum and HSE06 levels in our DFT code, 6 runs (100 atoms): 136 to 216 s each on 16 vCPUs (AMD EPYC, Intel Xeon)."]}